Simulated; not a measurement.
{"formula": "Sr3Al2TaO9", "space_group": "P-3m1", "property": "orbital make-up of the electronic states", "method": {"name": "r²SCAN, with Löwdin's projections of the states", "program": "our DFT code", "known_error": "In our tests on 61 crystals, our DFT code and VASP agreed within 0.05 eV on a centre and 1 point on a share nine times in ten, but another choice of orbitals often changes a share by 10 to 60% of itself, and typically moves a centre by 0.1 eV, or by 0.3 for an early metal's d and 0.7 for a metal's p."}, "notes": ["Our DFT code projects the states on free atoms' orbitals, made orthogonal by Löwdin's method, and our own script averages over energy, so counts and shares are approximate.", "A shell's centre is the mean energy of the middle 80% of its filled states, over all its element's atoms, and its marks are the means around their 10% and 90% points. Its count includes its share of the bonds, so a formally empty shell has one too.", "What a shell has below the lowest energy that is counted, as in the 2s bands of N, O and F, is left out, so its count can be short.", "Energies are from the Fermi level, and states are counted down to −12 eV. A shell may have gaps between its marks, so its centre is a mean and needn't be a level. Weight in a distant band can pull a mark far out, and the centre too.", "Densities of states are of both spins, and are converged to about 5%, except beside narrow peaks and in dips. Those at the Fermi level are averaged over about 0.1 eV, so beside a steep edge they take in its tail.", "The rest of the states lies in shells that aren't named, such as most elements' outer s, or in no orbital, as between the atoms. Most metals' empty p shells aren't projected on, so their neighbours' counts and shares take in part of that weight.", "The empty d shell of Sr is projected on for the shares, and not for the counts.", "The d shell of Sr is wide enough to take in part of the neighbours' states, so its weight at the Fermi level can be too high.", "These states are calculated without spin–orbit coupling, which would split Ta 5d.", "The remaining notes are on the crystal's structure and ground state.", "r²SCAN can give a metal moments that are too large, or that the real one lacks, and can choose the wrong order."], "caution": "The crystal's structure or ground state is in some doubt; see the notes after the results.", "structure": {"cell": {"a": 5.453, "c": 6.727}, "sites": [["Sr", "1a", 0, 0, 0], ["Sr", "2d", "1/3", "2/3", 0.3227], ["Al", "2d", "1/3", "2/3", 0.8384], ["Ta", "1b", 0, 0, 0.5], ["O", "3e", 0.5, 0, 0], ["O", "6i", 0.1699, 0.8301, 0.6708]], "relaxed_in": "r²SCAN", "starting_structure": "a calculated one from the Alexandria database"}, "values": {"filled_shells": {"Al 3p": {"electrons_per_atom": 0.7, "centre_eV": -3.96, "lower_mark_eV": -5.2, "upper_mark_eV": -2.0}, "Ta 5d": {"electrons_per_atom": 2.4, "centre_eV": -3.96, "lower_mark_eV": -5.4, "upper_mark_eV": -2.4}, "O 2p": {"electrons_per_atom": 5.1, "centre_eV": -2.33, "lower_mark_eV": -4.8, "upper_mark_eV": -0.6}}, "states_at_the_fermi_level_per_eV_per_atom": 0.22, "mean_states_per_eV_per_atom_in_ranges_from_the_fermi_level": {"−1.5 to 0 eV": 0.73, "−0.3 to 0 eV": 0.25, "0 to 0.3 eV": 0.22, "0 to 1.5 eV": 0.044}, "shares_at_the_fermi_level_percent": {"O 2p": 96, "Sr 4d": 2, "the rest": 1}, "states_at_the_fermi_level_per_eV_per_atom_of_its_element": {"Sr 4d": 0.027, "Al 3p": 0.004, "Ta 5d": 0.005, "O 2p": 0.35}}, "ground_state": {"method": "r²SCAN", "program": "our DFT code", "energy_above_hull_meV_per_atom": 37, "magnetic_order": "antiferromagnetic", "kind_of_order_is_decided_in_this_method": false}, "notes_on_the_results": {"notes": ["Within 1.5 eV of the Fermi level the density of states, per eV and atom and averaged over about 0.1 eV, is highest (1.06) at −0.95 eV. Within 1.5 eV of the Fermi level it is lowest (0.000) at the upper end of that range.", "The remaining notes are on the crystal's structure and ground state.", "The magnetic order is undecided, since the lowest states are too close to rank with confidence.", "The ground state's Fermi level lies about 0.3 eV below a gap of about 4.1 eV, with 2 holes between them for every 30 atoms. The crystal's carriers and moments are those of holes in its anions' p bands. A functional without exact exchange spreads such holes too far, and so can a hybrid on the same symmetric structure. A real crystal would probably trap them, on single anions or in bonds between two, and not be a magnetic metal."]}, "run_times": {"this_property": ["Our DFT code, r²SCAN single point with density of states, 2 runs (30 atoms, 192 k-points, 980-point k-mesh for the density of states, spin-polarised): 49 to 53 s each on 16 vCPUs (AMD EPYC).", "Of these, the runs added for the analysis of the shells (methods run: r²SCAN) used 14 vCPU-minutes.", "Of these, the runs added for the analysis of the Fermi level (methods run: r²SCAN) used 13 vCPU-minutes.", "A calculation may also rest on runs that weren't added for it."]}}